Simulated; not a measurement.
{"formula": "Mg3(BO3)2", "space_group": "Pnnm", "property": "the electronic and static permittivities, Born charges and optical vibrations at Γ", "method": {"name": "the dielectric response, starting from the crystal as relaxed in revPBE", "program": "our DFT code", "run_in": "revPBE", "as_run": ["Our DFT code calculated the response to a field and the vibrations at Γ by perturbation theory in revPBE, for the relaxed crystal."], "by_quantity": ["birefringence: revPBE, of the electrons alone, at long wavelengths; in size", "refractive index: revPBE, of the electrons alone, at long wavelengths"], "in_general": "Perturbation theory gives the electronic permittivity and, except in most magnets, the Born charges. Where it can't take the ground state's functional, another stands in. Harmonic vibrations give the ions' part. Against measurements, r²SCAN's electronic permittivity was typically 5% off (HSE06's 2%), at worst 31% high or 66% low, and the top frequency 3%. Across 120 crystals, r²SCAN's static permittivity was typically 4% off below 20, and 21% above. Our DFT code gives the electrons' response and force constants. A repeat uses VASP. Our own scripts take slopes where runs give only forces or Berry phases, impose symmetry and sum rules, find the modes, and apply Gonze and Lee's formulas."}, "notes": ["Our DFT code calculated the response to a field and the vibrations at Γ by perturbation theory in revPBE, for the relaxed crystal."], "structure": {"cell": {"a": 4.572, "b": 5.518, "c": 8.581}, "sites": [["Mg", "2a", 0, 0, 0], ["Mg", "4f", 0, 0.5, 0.1872], ["B", "4g", 0.4548, 0.2544, 0], ["O", "4g", 0.2515, 0.6811, 0], ["O", "8h", 0.2004, 0.7048, 0.362]], "relaxed_in": "revPBE", "starting_structure": "a measured one from the Crystallography Open Database"}, "values": {"electronic_permittivity": 2.87, "static_permittivity": 8.1, "refractive_index": 1.694, "birefringence": 0.026, "lowest_optical_vibration_at_Γ_in_cm⁻¹": 140, "highest_vibration_at_Γ_without_the_longitudinal_shift_in_cm⁻¹": 1265, "highest_vibration_at_Γ_with_the_longitudinal_shift_in_cm⁻¹": 1355}, "notes_on_the_results": {"notes": ["Electronic permittivity ε∞, with the ions held: 2.92 along a, 2.84 along b and 2.85 along c, with a mean of 2.87. Well below the gap and above the vibrations, the mean gives a refractive index of 1.694, and the birefringence is 0.026.", "Born charges in e, as means over directions: Mg1 +2.02 (principal values +1.60, +2.16 and +2.31), Mg2 +2.17, B +2.04 (principal values +1.20, +2.28 and +2.65), O1 −1.79 (principal values −2.49, −1.61 and −1.26), O2 −1.72 (principal values −2.27, −1.50 and −1.38).", "Static permittivity, with the ions free and the cell held: 8.40 along a, 7.94 along b and 8.00 along c, with a mean of 8.12. Of the 5.25 that the ions add to the mean, 1.08 comes from the vibration at 299 cm⁻¹ (kinetic energy 69% Mg and 24% O), 0.69 from that at 334 cm⁻¹ (57% O and 42% Mg) and 0.66 from that at 386 cm⁻¹ (66% Mg and 33% O). The lowest vibration that adds 0.1 or more is at 140 cm⁻¹ (60% O, 26% Mg and 13% B), and adds 0.12. The polar vibrations' mean frequency, weighted by what each adds and taken over inverse squares, is 309 cm⁻¹.", "Optical vibrations at Γ, without the longitudinal shift, run from 140 to 1265 cm⁻¹, and number 63. The lowest one's kinetic energy is 60% O, 26% Mg and 13% B, and the highest one's 70% B and 29% O. With the field that a long polar wave brings, the highest frequency in any direction is 1355 cm⁻¹."]}, "run_times": {"this_calculation": ["Our DFT code, revPBE DFPT Γ-point phonons, permittivity and Born charges with their ground state (22 atoms, 48 k-points, further k-points of its own for the field's response): 18 s on 16 vCPUs (AMD EPYC)."]}}